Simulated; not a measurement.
{"material": "monolayer BiOI on Mg(10-10)", "family": "contacts to monolayer semiconductors", "design": {"channel": "BiOI", "contact": "Mg", "face": "(10-10)"}, "system": "monolayer BiOI on Mg(10-10)", "channel": "BiOI", "contact": "Mg", "contact_structure": "hcp", "contact_face": "(10-10)", "method": "One unstrained sheet on a slab of the contact, relaxed in r²SCAN+rVV10 by our DFT code, with 0.1 eV of Gaussian smearing, from a structure that the learned potential PET-MAD had chosen and relaxed. The Fermi level and the electrostatic potential are from r²SCAN+rVV10 single points in our DFT code. The work of separation is from r²SCAN+rVV10 single points on the whole and its two parts, in our DFT code. The free sheet's HSE06 band edges, from our DFT code, with spin–orbit shifts from HSE06 runs with and without the coupling in our DFT code, are placed by the electrostatic potential at the sheet's innermost atoms. The values are the cells' weighted mean. The sheet can shift the work function even of this contact's underside, so that is taken from a single point on each bare slab, with the contact's atoms left in place, in r²SCAN+rVV10 in our DFT code. The change in the vacuum level is counted from that bare underside too, so it includes any change that the sheet makes by moving the contact's top atoms. The check against measurements used spin–orbit shifts from r²SCAN+rVV10 in VASP, and wasn't repeated with the shifts that are used here.", "check_against_measurements": {"summary": "Against published spectra of 18 monolayers on clean conductors (such as those of Bruix et al.), hole barriers were 0.20 eV off (root mean square, and 0.64 at worst), and the change from one channel to another 0.13 eV off, while three monolayer transistors' electron barriers (Xing et al. and Liu et al.) were 0.16 to 0.63 eV under the calculated ones. The change from one contact to another is much less sure: in those spectra it was 0.23 eV off, no better than predicting no change (0.20), and in devices, mostly of thicker flakes that were calculated as one sheet, it was 0.34 eV off against 0.42, a gain that rests on one laboratory's series, with only 5 of 14 large calculated changes measured at half their size or more. One more measured contact gave no result, as its relaxation didn't settle. A later comparison, with one spectrum each of MoSSe, WSSe, PtTe₂, phosphorene, arsenene and PbI₂ (such as that of Sakano et al.), was worse: their hole barriers were 0.38 eV off (0.73 for phosphorene), and a change of channel 0.41 eV, against 0.73 for predicting none. Beyond those, only the dichalcogenides of Mo and W, PtSe₂, InSe and GaSe were compared. The other properties, the metallic compounds and most of the other contacts weren't.", "properties": {"electron barrier": {"bar": "missed, with an error of 0.23 eV in a change of contact in spectra, against 0.20 for predicting no change, though it met the bar in devices and, over all the spectra, for a change of channel", "least_change_taken_as_resolved": "0.45 eV"}, "hole barrier": {"bar": "missed, with an error of 0.23 eV in a change of contact in spectra, against 0.20 for predicting no change, though it met the bar in devices and, over all the spectra, for a change of channel", "least_change_taken_as_resolved": "0.45 eV"}}, "failed": {"a barrier's change between two contacts, against spectra": "an error in a change of 0.23 eV, against a bar of 0.40 and 0.20 for predicting no change, though it beat that against devices"}}, "limits": "This is an ideal, clean and static contact to an undoped sheet, unlike a metal that is evaporated straight onto one. The free sheet's edges are moved rigidly, which leaves out the contact's screening of the gap and the mixing of their states. Barriers read from transistors can be far lower. Only pure Fe, Co and Ni have spin, and no charge density wave is looked for, though a contact's free top layer can relax into one. A thin slab's work function and the change in its vacuum level swing with its thickness, and the sheet can settle differently on each slab. Here the two slabs' changes are 0.08 eV apart (2.2% of the work function).", "caution": "Some of these results are doubtful; see the notes after them.", "definitions": "The electron barrier is the sheet's conduction edge less the Fermi level, and the hole barrier the Fermi level less its valence edge. The spacing is between the two facing planes of atoms. The work of separation parts the two without letting either relax.", "free_sheet": {"structure": "matlockite type", "lattice_A": [3.984, 3.984], "ionisation_energy_eV": 6.767, "electron_affinity_eV": 4.824}, "values": {"electron_barrier_eV": -0.81, "hole_barrier_eV": 2.753, "work_function_of_slab_underside_eV": 3.622, "vacuum_level_change_on_adding_sheet_eV": 0.432, "rigid_work_of_separation_J_per_m2": 0.345, "spacing_between_outer_planes_A": 2.987}, "cells": [{"contact_thickness": "8 planes", "contact_strains": [0.0102, -0.0385], "area_A2": 127.01, "weight": 0.5, "values": {"electron_barrier_eV": -0.805, "hole_barrier_eV": 2.748, "work_function_of_slab_underside_eV": 3.585, "vacuum_level_change_on_adding_sheet_eV": 0.472, "rigid_work_of_separation_J_per_m2": 0.338, "spacing_between_outer_planes_A": 3.011}, "largest_force_eV_per_A": 0.01, "structure_from_learned_potential": {"cell_A": [[-7.969, 0.0, 0.0], [-3.984, -15.938, 0.0], [0.0, 0.0, 32.283]], "symbols": ["Bi", "I", "Bi", "O", "O", "I", "Bi", "I", "Bi", "O", "O", "I", "Bi", "I", "Bi", "O", "O", "I", "Bi", "I", "Bi", "O", "O", "I", "Bi", "I", "Bi", "O", "O", "I", "Bi", "I", "Bi", "O", "O", "I", "Bi", "I", "Bi", "O", "O", "I", "Bi", "I", "Bi", "O", "O", "I", "Mg", "Mg", "Mg", "Mg", "Mg", "Mg", "Mg", "Mg", "Mg", "Mg", "Mg", "Mg", "Mg", "Mg", "Mg", "Mg", "Mg", "Mg", "Mg", "Mg", "Mg", "Mg", "Mg", "Mg", "Mg", "Mg", "Mg", "Mg", "Mg", "Mg", "Mg", "Mg", "Mg", "Mg", "Mg", "Mg", "Mg", "Mg", "Mg", "Mg", "Mg", "Mg", "Mg", "Mg", "Mg", "Mg", "Mg", "Mg", "Mg", "Mg", "Mg", "Mg", "Mg", "Mg", "Mg", "Mg", "Mg", "Mg", "Mg", "Mg", "Mg", "Mg", "Mg", "Mg"], "positions_A": [[-18.073, -26.839, 23.421], [-16.074, -24.85, 25.279], [-16.09, -24.851, 20.992], [-18.063, -24.846, 22.164], [-16.076, -26.839, 22.164], [-18.067, -26.847, 19.037], [-18.066, -22.845, 23.417], [-16.074, -20.869, 25.276], [-16.063, -20.859, 20.991], [-18.067, -20.868, 22.161], [-16.071, -22.862, 22.16], [-18.033, -22.873, 19.002], [-18.078, -18.886, 23.421], [-16.09, -16.883, 25.279], [-16.105, -16.88, 20.991], [-18.082, -16.881, 22.173], [-16.083, -18.875, 22.164], [-18.072, -18.866, 19.016], [-14.086, -26.836, 23.416], [-12.086, -24.85, 25.277], [-12.086, -24.849, 20.984], [-14.08, -24.854, 22.159], [-12.098, -26.842, 22.163], [-14.085, -26.843, 18.897], [-14.086, -22.87, 23.418], [-12.093, -20.868, 25.276], [-12.116, -20.871, 20.997], [-14.083, -20.866, 22.167], [-12.088, -22.859, 22.161], [-14.02, -22.843, 18.972], [-14.091, -18.853, 23.421], [-12.102, -16.884, 25.28], [-12.084, -16.872, 21.003], [-14.098, -16.879, 22.165], [-12.099, -18.874, 22.164], [-14.111, -18.89, 18.995], [-14.099, -14.892, 23.422], [-12.102, -12.896, 25.28], [-12.104, -12.894, 20.988], [-14.095, -12.9, 22.168], [-12.104, -14.888, 22.168], [-14.115, -14.882, 19.007], [-10.11, -14.869, 23.426], [-8.115, -12.896, 25.283], [-8.107, -12.896, 20.994], [-10.108, -12.889, 22.166], [-8.121, -14.885, 22.167], [-10.151, -14.904, 19.004], [-8.483, -5.994, 16.171], [-5.489, -1.993, 16.198], [-8.98, -11.952, 16.163], [-5.971, -7.965, 16.174], [-2.981, -3.967, 16.2], [-0.005, 0.009, 16.136], [-6.484, -13.948, 16.168], [-3.474, -9.963, 16.166], [-8.215, -2.992, 15.261], [-9.213, -14.943, 15.278], [-8.694, -8.97, 15.244], [-5.721, -4.976, 15.258], [-2.757, -0.992, 15.251], [-3.752, -12.945, 15.248], [-6.227, -10.956, 15.302], [-3.248, -6.968, 15.267], [-1.743, -4.981, 13.4], [-6.724, -0.996, 13.4], [-10.21, -10.957, 13.4], [-7.222, -6.973, 13.4], [-4.234, -2.988, 13.4], [-5.23, -14.942, 13.4], [-7.72, -12.95, 13.4], [-4.732, -8.965, 13.4], [-1.494, -1.992, 12.501], [-10.459, -13.946, 12.501], [-9.961, -7.969, 12.501], [-6.973, -3.984, 12.501], [-3.984, 0.0, 12.501], [-4.981, -11.953, 12.501], [-7.471, -9.961, 12.501], [-4.482, -5.977, 12.501], [-2.988, -3.984, 10.613], [-7.969, 0.0, 10.613], [-3.486, -9.961, 10.613], [-8.467, -5.977, 10.613], [-5.479, -1.992, 10.613], [-6.475, -13.946, 10.613], [-8.965, -11.953, 10.613], [-5.977, -7.969, 10.613], [-2.739, -0.996, 9.742], [-3.735, -12.95, 9.742], [-3.237, -6.973, 9.742], [-8.218, -2.988, 9.742], [-9.214, -14.942, 9.742], [-6.226, -10.957, 9.742], [-8.716, -8.965, 9.742], [-5.728, -4.981, 9.742], [-4.234, -2.988, 7.826], [-5.23, -14.942, 7.826], [-4.732, -8.965, 7.826], [-1.743, -4.981, 7.826], [-6.724, -0.996, 7.826], [-7.72, -12.95, 7.826], [-10.21, -10.957, 7.826], [-7.222, -6.973, 7.826], [-3.984, 0.0, 7.0], [-4.981, -11.953, 7.0], [-4.482, -5.977, 7.0], [-1.494, -1.992, 7.0], [-10.459, -13.946, 7.0], [-7.471, -9.961, 7.0], [-9.961, -7.969, 7.0], [-6.973, -3.984, 7.0]]}, "structure_after_dft": {"cell_A": [[-7.969, 0.0, 0.0], [-3.984, -15.938, 0.0], [0.0, 0.0, 32.283]], "symbols": ["Bi", "I", "Bi", "O", "O", "I", "Bi", "I", "Bi", "O", "O", "I", "Bi", "I", "Bi", "O", "O", "I", "Bi", "I", "Bi", "O", "O", "I", "Bi", "I", "Bi", "O", "O", "I", "Bi", "I", "Bi", "O", "O", "I", "Bi", "I", "Bi", "O", "O", "I", "Bi", "I", "Bi", "O", "O", "I", "Mg", "Mg", "Mg", "Mg", "Mg", "Mg", "Mg", "Mg", "Mg", "Mg", "Mg", "Mg", "Mg", "Mg", "Mg", "Mg", "Mg", "Mg", "Mg", "Mg", "Mg", "Mg", "Mg", "Mg", "Mg", "Mg", "Mg", "Mg", "Mg", "Mg", "Mg", "Mg", "Mg", "Mg", "Mg", "Mg", "Mg", "Mg", "Mg", "Mg", "Mg", "Mg", "Mg", "Mg", "Mg", "Mg", "Mg", "Mg", "Mg", "Mg", "Mg", "Mg", "Mg", "Mg", "Mg", "Mg", "Mg", "Mg", "Mg", "Mg", "Mg", "Mg", "Mg", "Mg"], "positions_A": [[-18.076, -26.85, 23.489], [-16.083, -24.853, 25.326], [-16.092, -24.858, 21.068], [-18.072, -24.851, 22.254], [-16.077, -26.848, 22.258], [-18.075, -26.849, 19.189], [-18.075, -22.858, 23.487], [-16.078, -20.87, 25.319], [-16.069, -20.869, 21.058], [-18.075, -20.874, 22.243], [-16.082, -22.865, 22.252], [-18.053, -22.892, 19.111], [-18.077, -18.892, 23.486], [-16.091, -16.891, 25.32], [-16.096, -16.887, 21.058], [-18.081, -16.891, 22.251], [-16.085, -18.88, 22.248], [-18.069, -18.855, 19.111], [-14.091, -26.847, 23.496], [-12.094, -24.852, 25.326], [-12.098, -24.861, 21.057], [-14.088, -24.863, 22.256], [-12.106, -26.848, 22.259], [-14.089, -26.853, 19.048], [-14.091, -22.875, 23.489], [-12.101, -20.87, 25.319], [-12.118, -20.879, 21.064], [-14.088, -20.87, 22.249], [-12.094, -22.862, 22.25], [-14.061, -22.858, 19.145], [-14.091, -18.867, 23.486], [-12.1, -16.89, 25.321], [-12.082, -16.881, 21.067], [-14.094, -16.884, 22.246], [-12.1, -18.88, 22.246], [-14.111, -18.903, 19.11], [-14.093, -14.899, 23.49], [-12.104, -12.906, 25.327], [-12.099, -12.899, 21.058], [-14.094, -12.908, 22.257], [-12.106, -14.897, 22.252], [-14.115, -14.871, 19.107], [-10.108, -14.886, 23.491], [-8.116, -12.905, 25.328], [-8.11, -12.903, 21.069], [-10.111, -12.896, 22.259], [-8.116, -14.895, 22.256], [-10.13, -14.9, 19.164], [-8.471, -5.977, 16.067], [-5.491, -2.003, 16.148], [-8.975, -11.949, 16.107], [-5.976, -7.956, 16.154], [-2.975, -3.969, 16.138], [-0.001, -0.003, 16.045], [-6.472, -13.955, 16.149], [-3.475, -9.958, 16.092], [-8.217, -2.99, 15.203], [-9.207, -14.942, 15.228], [-8.702, -8.964, 15.205], [-5.715, -4.978, 15.21], [-2.757, -0.996, 15.208], [-3.745, -12.947, 15.207], [-6.226, -10.957, 15.245], [-3.246, -6.969, 15.22], [-1.743, -4.981, 13.327], [-6.724, -0.996, 13.327], [-10.21, -10.957, 13.327], [-7.222, -6.973, 13.327], [-4.234, -2.988, 13.327], [-5.23, -14.942, 13.327], [-7.72, -12.95, 13.327], [-4.732, -8.965, 13.327], [-1.494, -1.992, 12.455], [-10.459, -13.946, 12.455], [-9.961, -7.969, 12.455], [-6.973, -3.984, 12.455], [-3.984, 0.0, 12.455], [-4.981, -11.953, 12.455], [-7.471, -9.961, 12.455], [-4.482, -5.977, 12.455], [-2.988, -3.984, 10.526], [-7.969, 0.0, 10.526], [-3.486, -9.961, 10.526], [-8.467, -5.977, 10.526], [-5.479, -1.992, 10.526], [-6.475, -13.946, 10.526], [-8.965, -11.953, 10.526], [-5.977, -7.969, 10.526], [-2.739, -0.996, 9.687], [-3.735, -12.95, 9.687], [-3.237, -6.973, 9.687], [-8.218, -2.988, 9.687], [-9.214, -14.942, 9.687], [-6.226, -10.957, 9.687], [-8.716, -8.965, 9.687], [-5.728, -4.981, 9.687], [-4.234, -2.988, 7.752], [-5.23, -14.942, 7.752], [-4.732, -8.965, 7.752], [-1.743, -4.981, 7.752], [-6.724, -0.996, 7.752], [-7.72, -12.95, 7.752], [-10.21, -10.957, 7.752], [-7.222, -6.973, 7.752], [-3.984, 0.0, 6.933], [-4.981, -11.953, 6.933], [-4.482, -5.977, 6.933], [-1.494, -1.992, 6.933], [-10.459, -13.946, 6.933], [-7.471, -9.961, 6.933], [-9.961, -7.969, 6.933], [-6.973, -3.984, 6.933]]}}, {"contact_thickness": "10 planes", "contact_strains": [0.0102, -0.0385], "area_A2": 127.01, "weight": 0.5, "values": {"electron_barrier_eV": -0.815, "hole_barrier_eV": 2.759, "work_function_of_slab_underside_eV": 3.659, "vacuum_level_change_on_adding_sheet_eV": 0.392, "rigid_work_of_separation_J_per_m2": 0.352, "spacing_between_outer_planes_A": 2.963}, "largest_force_eV_per_A": 0.007, "structure_from_learned_potential": {"cell_A": [[-7.969, 0.0, 0.0], [-3.984, -15.938, 0.0], [0.0, 0.0, 35.07]], "symbols": ["Bi", "I", "Bi", "O", "O", "I", "Bi", "I", "Bi", "O", "O", "I", "Bi", "I", "Bi", "O", "O", "I", "Bi", "I", "Bi", "O", "O", "I", "Bi", "I", "Bi", "O", "O", "I", "Bi", "I", "Bi", "O", "O", "I", "Bi", "I", "Bi", "O", "O", "I", "Bi", "I", "Bi", "O", "O", "I", "Mg", "Mg", "Mg", "Mg", "Mg", "Mg", "Mg", "Mg", "Mg", "Mg", "Mg", "Mg", "Mg", "Mg", "Mg", "Mg", "Mg", "Mg", "Mg", "Mg", "Mg", "Mg", "Mg", "Mg", "Mg", "Mg", "Mg", "Mg", "Mg", "Mg", "Mg", "Mg", "Mg", "Mg", "Mg", "Mg", "Mg", "Mg", "Mg", "Mg", "Mg", "Mg", "Mg", "Mg", "Mg", "Mg", "Mg", "Mg", "Mg", "Mg", "Mg", "Mg", "Mg", "Mg", "Mg", "Mg", "Mg", "Mg", "Mg", "Mg", "Mg", "Mg", "Mg", "Mg", "Mg", "Mg", "Mg", "Mg", "Mg", "Mg", "Mg", "Mg", "Mg", "Mg", "Mg", "Mg", "Mg", "Mg", "Mg", "Mg"], "positions_A": [[-18.075, -26.846, 26.207], [-16.076, -24.857, 28.066], [-16.092, -24.858, 23.779], [-18.064, -24.853, 24.95], [-16.077, -26.846, 24.95], [-18.069, -26.854, 21.823], [-18.067, -22.852, 26.204], [-16.076, -20.876, 28.063], [-16.065, -20.865, 23.777], [-18.069, -20.875, 24.947], [-16.073, -22.869, 24.946], [-18.033, -22.88, 21.789], [-18.08, -18.893, 26.208], [-16.091, -16.89, 28.066], [-16.107, -16.887, 23.778], [-18.084, -16.888, 24.96], [-16.085, -18.882, 24.95], [-18.074, -18.873, 21.802], [-14.088, -26.843, 26.202], [-12.088, -24.857, 28.064], [-12.088, -24.856, 23.77], [-14.082, -24.862, 24.945], [-12.099, -26.849, 24.949], [-14.087, -26.85, 21.681], [-14.087, -22.878, 26.204], [-12.094, -20.875, 28.063], [-12.118, -20.878, 23.783], [-14.085, -20.873, 24.954], [-12.09, -22.866, 24.947], [-14.02, -22.85, 21.757], [-14.092, -18.86, 26.208], [-12.104, -16.891, 28.067], [-12.085, -16.879, 23.789], [-14.1, -16.886, 24.952], [-12.101, -18.881, 24.951], [-14.112, -18.896, 21.781], [-14.101, -14.899, 26.209], [-12.104, -12.903, 28.067], [-12.106, -12.901, 23.775], [-14.097, -12.907, 24.955], [-12.106, -14.895, 24.955], [-14.117, -14.889, 21.793], [-10.112, -14.876, 26.212], [-8.117, -12.903, 28.07], [-8.109, -12.903, 23.78], [-10.11, -12.896, 24.952], [-8.123, -14.892, 24.953], [-10.155, -14.911, 21.788], [-8.484, -5.996, 18.961], [-5.488, -1.994, 18.986], [-8.98, -11.954, 18.952], [-5.971, -7.966, 18.963], [-2.981, -3.967, 18.988], [-0.004, 0.009, 18.928], [-6.484, -13.949, 18.957], [-3.474, -9.964, 18.954], [-8.214, -2.993, 18.039], [-9.213, -14.944, 18.055], [-8.694, -8.971, 18.022], [-5.721, -4.977, 18.036], [-2.756, -0.993, 18.029], [-3.752, -12.945, 18.025], [-6.227, -10.957, 18.08], [-3.248, -6.969, 18.044], [-1.743, -4.981, 16.19], [-6.724, -0.996, 16.19], [-10.21, -10.957, 16.19], [-7.222, -6.973, 16.19], [-4.234, -2.988, 16.19], [-5.23, -14.942, 16.19], [-7.72, -12.95, 16.19], [-4.732, -8.965, 16.19], [-1.494, -1.992, 15.27], [-10.459, -13.946, 15.27], [-9.961, -7.969, 15.27], [-6.973, -3.984, 15.27], [-3.984, 0.0, 15.27], [-4.981, -11.953, 15.27], [-7.471, -9.961, 15.27], [-4.482, -5.977, 15.27], [-2.988, -3.984, 13.4], [-7.969, 0.0, 13.4], [-3.486, -9.961, 13.4], [-8.467, -5.977, 13.4], [-5.479, -1.992, 13.4], [-6.475, -13.946, 13.4], [-8.965, -11.953, 13.4], [-5.977, -7.969, 13.4], [-2.739, -0.996, 12.506], [-3.735, -12.95, 12.506], [-3.237, -6.973, 12.506], [-8.218, -2.988, 12.506], [-9.214, -14.942, 12.506], [-6.226, -10.957, 12.506], [-8.716, -8.965, 12.506], [-5.728, -4.981, 12.506], [-4.234, -2.988, 10.625], [-5.23, -14.942, 10.625], [-4.732, -8.965, 10.625], [-1.743, -4.981, 10.625], [-6.724, -0.996, 10.625], [-7.72, -12.95, 10.625], [-10.21, -10.957, 10.625], [-7.222, -6.973, 10.625], [-3.984, 0.0, 9.745], [-4.981, -11.953, 9.745], [-4.482, -5.977, 9.745], [-1.494, -1.992, 9.745], [-10.459, -13.946, 9.745], [-7.471, -9.961, 9.745], [-9.961, -7.969, 9.745], [-6.973, -3.984, 9.745], [-5.479, -1.992, 7.838], [-6.475, -13.946, 7.838], [-5.977, -7.969, 7.838], [-2.988, -3.984, 7.838], [-7.969, 0.0, 7.838], [-8.965, -11.953, 7.838], [-3.486, -9.961, 7.838], [-8.467, -5.977, 7.838], [-9.214, -14.942, 7.0], [-6.226, -10.957, 7.0], [-5.728, -4.981, 7.0], [-2.739, -0.996, 7.0], [-3.735, -12.95, 7.0], [-8.716, -8.965, 7.0], [-3.237, -6.973, 7.0], [-8.218, -2.988, 7.0]]}, "structure_after_dft": {"cell_A": [[-7.969, 0.0, 0.0], [-3.984, -15.938, 0.0], [0.0, 0.0, 35.07]], "symbols": ["Bi", "I", "Bi", "O", "O", "I", "Bi", "I", "Bi", "O", "O", "I", "Bi", "I", "Bi", "O", "O", "I", "Bi", "I", "Bi", "O", "O", "I", "Bi", "I", "Bi", "O", "O", "I", "Bi", "I", "Bi", "O", "O", "I", "Bi", "I", "Bi", "O", "O", "I", "Bi", "I", "Bi", "O", "O", "I", "Mg", "Mg", "Mg", "Mg", "Mg", "Mg", "Mg", "Mg", "Mg", "Mg", "Mg", "Mg", "Mg", "Mg", "Mg", "Mg", "Mg", "Mg", "Mg", "Mg", "Mg", "Mg", "Mg", "Mg", "Mg", "Mg", "Mg", "Mg", "Mg", "Mg", "Mg", "Mg", "Mg", "Mg", "Mg", "Mg", "Mg", "Mg", "Mg", "Mg", "Mg", "Mg", "Mg", "Mg", "Mg", "Mg", "Mg", "Mg", "Mg", "Mg", "Mg", "Mg", "Mg", "Mg", "Mg", "Mg", "Mg", "Mg", "Mg", "Mg", "Mg", "Mg", "Mg", "Mg", "Mg", "Mg", "Mg", "Mg", "Mg", "Mg", "Mg", "Mg", "Mg", "Mg", "Mg", "Mg", "Mg", "Mg", "Mg", "Mg"], "positions_A": [[-18.077, -26.856, 26.249], [-16.085, -24.859, 28.084], [-16.093, -24.864, 23.831], [-18.073, -24.857, 25.011], [-16.078, -26.854, 25.016], [-18.077, -26.855, 21.943], [-18.076, -22.864, 26.247], [-16.08, -20.876, 28.076], [-16.07, -20.875, 23.821], [-18.076, -20.88, 25.002], [-16.083, -22.872, 25.01], [-18.056, -22.896, 21.866], [-18.077, -18.898, 26.246], [-16.092, -16.896, 28.078], [-16.098, -16.893, 23.821], [-18.083, -16.897, 25.009], [-16.086, -18.886, 25.007], [-18.07, -18.862, 21.868], [-14.092, -26.853, 26.255], [-12.095, -24.858, 28.082], [-12.098, -24.867, 23.817], [-14.09, -24.869, 25.012], [-12.108, -26.854, 25.016], [-14.092, -26.858, 21.786], [-14.092, -22.881, 26.249], [-12.102, -20.876, 28.077], [-12.119, -20.885, 23.828], [-14.089, -20.876, 25.008], [-12.095, -22.869, 25.008], [-14.063, -22.861, 21.896], [-14.093, -18.873, 26.247], [-12.1, -16.896, 28.079], [-12.084, -16.887, 23.831], [-14.096, -16.89, 25.005], [-12.101, -18.886, 25.004], [-14.113, -18.909, 21.865], [-14.094, -14.905, 26.25], [-12.105, -12.911, 28.084], [-12.101, -12.905, 23.819], [-14.096, -12.914, 25.013], [-12.108, -14.902, 25.01], [-14.113, -14.879, 21.861], [-10.11, -14.891, 26.25], [-8.117, -12.911, 28.086], [-8.112, -12.909, 23.832], [-10.112, -12.901, 25.015], [-8.117, -14.9, 25.013], [-10.13, -14.907, 21.917], [-8.473, -5.978, 18.875], [-5.492, -2.0, 18.942], [-8.975, -11.949, 18.908], [-5.976, -7.959, 18.946], [-2.975, -3.972, 18.937], [-0.001, -0.002, 18.854], [-6.473, -13.952, 18.94], [-3.474, -9.959, 18.896], [-8.217, -2.99, 17.998], [-9.208, -14.942, 18.023], [-8.702, -8.965, 17.996], [-5.717, -4.979, 18.004], [-2.756, -0.994, 18.001], [-3.744, -12.946, 17.998], [-6.225, -10.956, 18.043], [-3.245, -6.969, 18.015], [-1.743, -4.981, 16.136], [-6.724, -0.996, 16.136], [-10.21, -10.957, 16.136], [-7.222, -6.973, 16.136], [-4.234, -2.988, 16.136], [-5.23, -14.942, 16.136], [-7.72, -12.95, 16.136], [-4.732, -8.965, 16.136], [-1.494, -1.992, 15.24], [-10.459, -13.946, 15.24], [-9.961, -7.969, 15.24], [-6.973, -3.984, 15.24], [-3.984, 0.0, 15.24], [-4.981, -11.953, 15.24], [-7.471, -9.961, 15.24], [-4.482, -5.977, 15.24], [-2.988, -3.984, 13.346], [-7.969, 0.0, 13.346], [-3.486, -9.961, 13.346], [-8.467, -5.977, 13.346], [-5.479, -1.992, 13.346], [-6.475, -13.946, 13.346], [-8.965, -11.953, 13.346], [-5.977, -7.969, 13.346], [-2.739, -0.996, 12.494], [-3.735, -12.95, 12.494], [-3.237, -6.973, 12.494], [-8.218, -2.988, 12.494], [-9.214, -14.942, 12.494], [-6.226, -10.957, 12.494], [-8.716, -8.965, 12.494], [-5.728, -4.981, 12.494], [-4.234, -2.988, 10.583], [-5.23, -14.942, 10.583], [-4.732, -8.965, 10.583], [-1.743, -4.981, 10.583], [-6.724, -0.996, 10.583], [-7.72, -12.95, 10.583], [-10.21, -10.957, 10.583], [-7.222, -6.973, 10.583], [-3.984, 0.0, 9.735], [-4.981, -11.953, 9.735], [-4.482, -5.977, 9.735], [-1.494, -1.992, 9.735], [-10.459, -13.946, 9.735], [-7.471, -9.961, 9.735], [-9.961, -7.969, 9.735], [-6.973, -3.984, 9.735], [-5.479, -1.992, 7.804], [-6.475, -13.946, 7.804], [-5.977, -7.969, 7.804], [-2.988, -3.984, 7.804], [-7.969, 0.0, 7.804], [-8.965, -11.953, 7.804], [-3.486, -9.961, 7.804], [-8.467, -5.977, 7.804], [-9.214, -14.942, 6.99], [-6.226, -10.957, 6.99], [-5.728, -4.981, 6.99], [-2.739, -0.996, 6.99], [-3.735, -12.95, 6.99], [-8.716, -8.965, 6.99], [-3.237, -6.973, 6.99], [-8.218, -2.988, 6.99]]}}], "notes_on_the_results": {"notes": ["in the slab's own method the sheet's conduction edge lies at −0.66 eV from the Fermi level, so with 0.1 eV of smearing electrons enter that band and hold the Fermi level there; the electron barrier uses HSE06's edge with its spin–orbit shift, which lies at −0.16 eV from that one", "a negative electron barrier means that there is none, and its size is overstated, by up to 0.16 eV, since in the slab's own method, which has no spin–orbit coupling, that band begins to fill so much later"]}, "run_times": ["starting structure from the learned potential PET-MAD, 2 runs (112 to 128 atoms): 56 to 76 s each on 16 vCPUs (AMD EPYC).", "r²SCAN+rVV10 relaxation in our DFT code, 2 runs (112 to 128 atoms): 501 to 1,306 s each on 60 vCPUs (AMD EPYC, Intel Xeon).", "r²SCAN+rVV10 single point in our DFT code, 2 runs (112 to 128 atoms): 195 to 259 s each on 60 vCPUs (AMD EPYC, Intel Xeon).", "r²SCAN+rVV10 single points on the whole and its two parts in our DFT code, 2 runs (112 to 128 atoms): 266 to 324 s each on 60 vCPUs (AMD EPYC, Intel Xeon).", "single point in r²SCAN+rVV10, in our DFT code, 2 runs (64 to 80 atoms): 39 to 78 s each on 16 vCPUs (AMD EPYC, Intel Xeon).", "HSE06 run on the free sheet of BiOI for its spin–orbit shifts, without the coupling, started from r²SCAN, in our DFT code (6 atoms): 30 s on 16 vCPUs (Intel Xeon).", "HSE06 run on the free sheet of BiOI for its spin–orbit shifts, with the coupling, started from r²SCAN, in our DFT code (6 atoms): 369 s on 16 vCPUs (Intel Xeon)."]}